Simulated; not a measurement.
{"formula": "KMnCl4", "space_group": "C2/c", "property": "relaxed structure and formation energy", "method": {"name": "r²SCAN+U+rVV10 (U = 1.7 eV on Mn)", "program": "dft", "known_error": "On oxides and halides with a U in our tests, it missed measured formation enthalpies by 0.03 eV per atom and volumes by 2% on average. Its competing phases and elements may have used any of our builds. Put on one zero, their energies agreed within 0.13 meV per atom in nine of ten, but about one magnetic run in fifty ended in another state."}, "notes": ["A learned potential took the relaxation's first steps, and DFT finished it. No distortion of lower symmetry was looked for, except any that an order of spins or orbitals brings, so the crystal may be unstable against one.", "The hull is built from a list of measured and predicted phases of these elements, in the same method. Most of those were relaxed by a learned potential and then loosely by DFT, which in a few left the potential's cell as it was.", "The energies of the metals with a U, and of O₂, F₂ and Cl₂, each have a shift that is fitted to measured formation enthalpies.", "A label such as Cl1 counts that element's sites, in the structure's order.", "The formation energy is relative to bcc K, Mn's fitted energy and Cl₂'s fitted energy.", "Its gap is called direct or indirect in the zone of the magnetic cell, which is twice as large as the crystal's primitive cell and folds its bands.", "In our tests on five chlorides and bromides, the gap in r²SCAN with a U was up to 1.5 eV too narrow.", "r²SCAN+U+rVV10 can choose the wrong magnetic order, or give one to a crystal that really has none."], "caution": "Some of these results are doubtful; see the notes after them.", "structure": {"cell": {"a": 6.544, "b": 16.167, "c": 6.475, "beta": 89.34}, "sites": [["K", "4e", 0, 0.1766, 0.25], ["Mn", "4e", 0, 0.4424, 0.25], ["Cl", "8f", 0.2046, 0.4568, 0.597], ["Cl", "8f", 0.2271, 0.3424, 0.151]], "relaxed_in": "r²SCAN+U+rVV10 (U = 1.7 eV on Mn)", "before_relaxation": {"source": "a calculated one from the Alexandria database", "space_group": "C2/c", "cell": {"a": 8.045, "b": 15.811, "c": 6.6, "beta": 112.78}, "sites": [["K", "4e", 0, 0.1691, 0.25], ["Mn", "4e", 0, 0.4413, 0.25], ["Cl", "8f", 0.1773, 0.4544, 0.6877], ["Cl", "8f", 0.2017, 0.341, 0.2464]]}}, "values": {"formation_energy_eV_per_atom": -1.586, "energy_above_hull_meV_per_atom": 52, "band_gap_eV": 1.26, "gap_is_direct": false, "least_direct_gap_eV": 1.3, "density_g_per_cm3": 2.29, "volume_Å3_per_atom": 28.54, "magnetic_order": "antiferromagnetic", "kind_of_order_is_decided_in_this_method": true, "net_moment_μB_per_formula_unit": 0.0, "dimensions_of_bonding": 3, "is_polar": false, "nearest_neighbours_Å": {"Mn–Cl": 2.28, "K–Cl": 3.07}, "neighbours": {"K": "6 Cl (2 at 3.07, 2 at 3.13 and 2 at 3.15 Å)", "Mn": "6 Cl (2 at 2.28, 2 at 2.32 and 2 at 2.64 Å) [MnCl₆ octahedron, uneven bonds, angles 83 to 99°]", "Cl1": "2 Mn at 2.32 and 2.64 Å (97° apart) and 1 K at 3.07 Å", "Cl2": "1 Mn at 2.28 Å and 2 K at 3.13 and 3.15 Å"}, "shortest_distances_of_other_pairs_Å": {"Mn–Mn": 3.74}, "lowest_mixture_of_other_formulas": [{"formula": "K2MnCl6", "space_group": "Fm-3m", "share_of_atoms": 0.75, "formation_energy_eV_per_atom": -1.639, "structure_is_from": "the Materials Project"}, {"formula": "MnCl2", "space_group": "R-3m", "share_of_atoms": 0.25, "formation_energy_eV_per_atom": -1.635, "structure_is_from": "the Materials Project"}], "energy_above_that_mixture_meV_per_atom": 52}, "notes_on_the_results": {"notes": ["The crystal's relaxation moved far from the starting structure.", "Through its 6 Cl, Mn shares edges with 2 Mn. That count leaves out K.", "Another structure of this formula, one from Alexandria in space group C2/c too but with its atoms arranged differently, lies 12 meV per atom above the crystal.", "Occupations of the d shells' natural orbitals, out of 1 for each spin, with U = 1.7 eV on Mn: Mn, majority 1.00 × 3, 0.99, 0.61 and minority 0.25, 0.13, 0.07, 0.05 × 2.", "The electrons with a U may settle in several states, and this is the lowest that a search found in this cell."]}, "run_times": {"relaxation_and_ground_state": ["The learned potential PET-OMat, first guess at the structure, which DFT may not use (12 atoms): 17 s on 4 vCPUs (Intel Xeon).", "r²SCAN+U+rVV10 single point, 9 runs (spin-polarised): from 12 s (12 atoms, 24 k-points) to 34 s (24 atoms, 18 k-points, light settings) on 4 vCPUs, summing to 3.3 min.", "r²SCAN+U+rVV10 single point, 13 runs (spin-polarised, light settings): from 7 s (24 atoms, 18 k-points) to 38 s (24 atoms, 40 k-points) on 16 vCPUs, summing to 4.0 min.", "r²SCAN+U+rVV10 single point (24 atoms, 60 k-points, spin-polarised): 4 s on one H100 GPU.", "r²SCAN+U+rVV10 search for the lowest filling of the orbitals, 2 runs (6 k-points, spin-polarised, light settings): 57 s (24 atoms) and 66 s (12 atoms) on 4 vCPUs (Intel Xeon).", "r²SCAN+U+rVV10 relaxation, 2 runs (12 atoms, spin-polarised): 20 s (32 k-points, 2 steps) and 1.7 min (24 k-points, 14 steps) on 4 vCPUs (Intel Xeon).", "r²SCAN+U+rVV10 single point with band energies, 2 runs (24 atoms, 60 k-points, spin-polarised): 55 s (bands at 59 k-points) and 58 s (bands at 48 k-points) on 16 vCPUs (AMD EPYC).", "r²SCAN+U+rVV10 single point with band energies (24 atoms, 60 k-points, bands at 10 k-points, spin-polarised): 1.9 min on 4 vCPUs (Intel Xeon 6975P-C).", "Together these used 2.2 vCPU-hours and 4 s of an H100."]}}